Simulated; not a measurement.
{"formula": "Li2NiP4O12", "space_group": "Cc", "property": "magnetic ground state among collinear orders", "method": {"name": "r²SCAN+U (U = 2.4 eV on Ni)", "program": "dft", "known_error": "On oxides and halides with a U in our tests, it told rightly whether a magnet has a net moment or is an antiferromagnet in 158 of 184, missed measured ordered moments by 0.3 μB on average, and gave an order to 10 of 11 that really have none. Its competing phases and elements may have used any of our builds. Put on one zero, their energies agreed within 0.13 meV per atom in nine of ten, but about one magnetic run in fifty ended in another state."}, "notes": ["The moments are spins alone, and a site's is that within a sphere whose radius is about 0.4 of its atom's shortest bond.", "In our tests on oxides of divalent Mn or Ni, the gap in r²SCAN with a U was mostly too narrow, by up to 1.8 eV."], "caution": "Some of these results are doubtful; see the notes after them.", "values": {"magnetic_order": "ferromagnetic", "kind_of_order_is_decided_in_this_method": false, "net_moment_μB_per_formula_unit": 2.0, "magnetisation_T": 0.096, "site_moments_μB": {"Ni": 1.74}}, "structure": {"cell": {"a": 9.393, "b": 13.943, "c": 7.812, "beta": 108.12}, "sites": [["Li", "4a", 0, 0.1292, 0], ["Li", "4a", 0.0481, 0.2396, 0.7435], ["Ni", "4a", 0.3289, 0.128, 0.0042], ["P", "4a", 0.0076, 0.217, 0.3328], ["P", "4a", 0.2086, 0.0782, 0.5776], ["P", "4a", 0.216, 0.3096, 0.174], ["P", "4a", 0.4724, 0.0716, 0.442], ["O", "4a", 0.0865, 0.1159, 0.4017], ["O", "4a", 0.1307, 0.4053, 0.0867], ["O", "4a", 0.1446, 0.2845, 0.3276], ["O", "4a", 0.1759, 0.2305, 0.0344], ["O", "4a", 0.1912, 0.0289, 0.0714], ["O", "4a", 0.1935, 0.1322, 0.7365], ["O", "4a", 0.3608, 0.11, 0.5455], ["O", "4a", 0.3748, 0.3365, 0.2613], ["O", "4a", 0.4059, 0.3045, 0.6515], ["O", "4a", 0.4561, 0.2415, 0.9797], ["O", "4a", 0.4581, 0.1316, 0.2784], ["O", "4a", 0.4584, 0.0341, 0.9229]], "relaxed_in": "r²SCAN+U (U = 2.4 eV on Ni)", "starting_structure": "a calculated one from the Alexandria database"}, "ground_state": {"method": "r²SCAN+U", "program": "dft", "energy_above_hull_meV_per_atom": 21}, "notes_on_the_results": {"notes": ["The lowest orders that were compared lie within 1 meV per magnetic atom of each other, so in this method the crystal would order only below about 10 K, if at all, unless other pairs of spins couple more strongly.", "The magnetic order is undecided, since the lowest states are too close to rank with confidence. One of them has opposed spins and no net moment, and the values are for another.", "This is the lowest state found from ten collinear starts. The gap depends on the order: in r²SCAN+U and on the same k-points, another state, with opposed spins and no net moment, has a gap that is 0.06 eV wider."]}}